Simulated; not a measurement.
{"formula": "TlLaCu2F8", "space_group": "I422", "property": "refractive index and optical absorption", "method": {"name": "r²SCAN by independent particles, moved to HSE06's gap, without excitons, local fields, phonons or spin–orbit coupling", "program": "dft", "known_error": "We have no test on magnets, and in our tests on 54 other crystals with direct gaps over 1.2 eV, it missed the refractive index measured below the gap by 3% on average."}, "notes": ["In a magnet one shift for all transitions is crude, and those within an ion's own shell, which colour many such crystals, are missing. If p, d or f levels of Tl form a band edge, spin–orbit coupling mixes them, which can brighten a weak or forbidden transition, though not one that parity forbids. r²SCAN misplaces the f levels of La, so the transitions from or to them are unreliable.", "The onsets share the error of HSE06's gap. In our tests on 44 magnetic insulators of 3d metals, HSE06 missed the measured gap, mostly an edge of absorption, by 0.7 eV on average, and was usually too wide.", "Coordinates of k are in the reciprocal axes of the conventional cell.", "The remaining notes are on the crystal's structure and ground state.", "r²SCAN can choose the wrong magnetic order, or give one to a crystal that really has none."], "caution": "The crystal's structure or ground state is in some doubt; see the notes after the results.", "structure": {"cell": {"a": 5.922, "c": 10.622}, "sites": [["Tl", "2a", 0, 0, 0], ["La", "2b", 0, 0, 0.5], ["Cu", "4d", 0, 0.5, 0.25], ["F", "16k", 0.1347, 0.3131, 0.6276]], "relaxed_in": "r²SCAN", "starting_structure": "a calculated one, made by putting other elements into a structure from the Materials Project or the Crystallography Open Database and relaxing it with the learned potential PET-OMat"}, "values": {"refractive_index_at_long_wavelengths": 1.61, "electronic_permittivity": 2.59, "refractive_index_at_589_nm": 1.63, "refractive_index_at_589_nm_by_polarisation": {"across c": 1.62, "along c": 1.64}, "birefringence_at_long_wavelengths": 0.02, "birefringence_at_589_nm": 0.023, "abbe_number": 44, "onset_of_direct_absorption_at_1_per_μm_eV": 4.02, "onset_above_band_gap_eV": 0.03, "onset_of_direct_absorption_at_10_per_μm_eV": 4.11, "direct_absorption_at_589_nm_per_μm": 0, "efficiency_of_an_ideal_solar_cell_0.5_μm_thick_by_direct_absorption_percent": 0.0}, "ground_state": {"method": "r²SCAN", "program": "dft", "energy_above_hull_meV_per_atom": 47, "magnetic_order": "ferromagnetic", "kind_of_order_is_decided_in_this_method": false}, "notes_on_the_results": {"notes": ["Every transition is moved up by 1.96 eV, which makes the least direct gap 4.02 eV, as in HSE06. The band gap in HSE06 is 3.99 eV, and without a phonon or the flip of a spin nothing is absorbed between the two.", "The transition across r²SCAN's least direct gap, at a point near k = (0.33, 0.33, 1), is forbidden or nearly so: its Kane energy 2|p|²/m is under 0.01 eV. No transition at that point up to 3.0 eV higher has a mean Kane energy of 1 eV. But absorption is strong just above that gap, so the transition across the least direct gap doesn't describe the edge.", "The polarisations' onsets lie close together: their spread, from where one reaches 1 per μm to where all do, is 0.01 eV.", "Up to 11 eV, the mean ε₂, smoothed by 0.1 eV, has 6 peaks, of which the lowest in energy and the most prominent are 0.49 at 4.1 eV, 0.71 at 6.6 eV, 2.3 at 8.1 eV and 2.2 at 9.1 eV.", "The remaining notes are on the crystal's structure and ground state.", "The magnetic order is undecided, since the lowest states are too close to rank with confidence.", "The gap depends on the order: in r²SCAN and on the same k-points, another state, with opposed spins and no net moment, has a gap that is 0.10 eV wider.", "Without a U, the gap in r²SCAN of a compound with moments on an open d shell can be several times too narrow."]}, "run_times": {"this_property": ["HSE06 single point with band energies (12 atoms, 75 k-points, bands at 6 k-points, spin-polarised): 1.7 min on 16 vCPUs (Intel Xeon).", "r²SCAN single point with independent-particle optics (12 atoms, 200 k-points, 100-point k-mesh for the optics, 112 bands, k·p interpolation between the k-points, spin-polarised): 2.6 min on 4 vCPUs (Intel Xeon).", "r²SCAN single point with independent-particle optics (12 atoms, 200 k-points, 1 k-point for the optics, 31 empty bands, spin-polarised): 2.0 min on 4 vCPUs (Intel Xeon).", "Together these used 46 vCPU-minutes."]}}